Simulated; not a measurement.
{"formula": "Zr2CoPd", "space_group": "C2/m", "property": "magnetic ground state among collinear orders", "method": {"name": "r²SCAN", "program": "dft", "known_error": "On metals of V to Ni other than oxides and halides in our tests, it told rightly whether a magnet has a net moment or is an antiferromagnet in 82 of 96, made strong magnets' net moments 14% too large on average, and gave moments to 13 of 22 that have no magnetic order. Its competing phases and elements may have used any of our builds. Put on one zero, their energies agreed within 0.13 meV per atom in nine of ten, but about one magnetic run in fifty ended in another state."}, "notes": ["The moments are spins alone, and a site's is that within a sphere whose radius is about 0.4 of its atom's shortest bond.", "A label such as Zr1 counts that element's sites, in the structure's order.", "r²SCAN puts the magnetic metals Cr, Fe and Co too low in energy beside many of their compounds, so one that has been made can seem unstable, most of all where that element is among its competing phases.", "Plain r²SCAN's moments in the antiferromagnetic metals that we tested were about right where the measured ones are large, but 1 to 2 μB too high where those are about 2 μB or less. Plain r²SCAN also gives moments, small or large, to many metals that have no magnetic order."], "caution": "Some of these results are doubtful; see the notes after them.", "structure": {"cell": {"a": 13.149, "b": 3.216, "c": 8.653, "beta": 129.73}, "sites": [["Zr", "4i", 0.1337, 0, 0.2418], ["Zr", "4i", 0.1466, 0, 0.787], ["Co", "4i", 0.4122, 0, 0.0361], ["Pd", "4i", 0.4105, 0, 0.5395]], "relaxed_in": "r²SCAN", "starting_structure": "a guess, made by putting other elements into another crystal's structure, and relaxing or resizing it with learned potentials"}, "values": {"magnetic_order": "antiferromagnetic", "kind_of_order_is_decided_in_this_method": true, "net_moment_μB_per_formula_unit": 0.0, "site_moments_μB": {"Zr1": [0.06, -0.06], "Co": [0.89, -0.89]}, "list_of_orders": [{"order": "the ground state's order (spins opposed in all of the Co–Co pairs at 2.75 Å, none at 3.22 Å, all at 4.21 Å, none at 6.77 Å and all at 6.79 Å)", "energy_meV_per_magnetic_atom": -17.7}, {"order": "spins opposed in all of the Co–Co pairs at 2.75 Å, none at 3.22 Å, none at 4.21 Å, all at 6.77 Å and all at 6.79 Å", "energy_meV_per_magnetic_atom": -13.2}, {"order": "spins opposed in all of the Co–Co pairs at 2.75 Å, none at 3.22 Å, all at 4.21 Å, none at 6.77 Å and none at 6.79 Å", "energy_meV_per_magnetic_atom": -9.8}, {"order": "spins opposed in none of the Co–Co pairs at 2.75 Å, none at 3.22 Å, none at 4.21 Å, none at 6.77 Å and all at 6.79 Å", "energy_meV_per_magnetic_atom": -3.6}, {"order": "parallel spins", "energy_meV_per_magnetic_atom": 0}]}, "ground_state": {"method": "r²SCAN", "program": "dft", "energy_above_hull_meV_per_atom": 4}, "notes_on_the_results": {"notes": ["By their coarse meshes of k-points, the list's energies can be several meV off.", "Spins are opposed in all of the Co–Co pairs at 2.75 Å and in none at 3.22 Å. The spins form alternating (1 0 −1) layers, 2.2 Å apart.", "This is the lowest state found from 20 collinear starts. The list's distances and energies, per Co, are from rougher runs with fewer k-points, on one structure close to the final one. With the two compared states relaxed and with the full k-points, this state lies 15.9 meV per Co below parallel spins. The list leaves out further states, from +31 up."]}}